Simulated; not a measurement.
{"formula": "La2AgIn", "space_group": "Pmm2", "property": "orbital make-up of the electronic states", "method": {"name": "r²SCAN, with Löwdin's projections of the states", "program": "our DFT code", "known_error": "In our tests on 61 crystals, our DFT code and VASP agreed within 0.05 eV on a centre and 1 point on a share nine times in ten, but another choice of orbitals often changes a share by 10 to 60% of itself, and typically moves a centre by 0.1 eV, or by 0.3 for an early metal's d and 0.7 for a metal's p."}, "notes": ["Our DFT code projects the states on free atoms' orbitals, made orthogonal by Löwdin's method, and our own script averages over energy, so counts and shares are approximate.", "A shell's centre is the mean energy of the middle 80% of its filled states, over all its element's atoms, and its marks are the means around their 10% and 90% points. Its count includes its share of the bonds, so a formally empty shell has one too.", "Energies are from the Fermi level, and states are counted down to −12 eV, or −17 for La 5d, In 5s and In 5p. A shell may have gaps between its marks, so its centre is a mean and needn't be a level. Weight in a distant band can pull a mark far out, and the centre too.", "Densities of states are of both spins, and are converged to about 5%, except beside narrow peaks and in dips. Those at the Fermi level are averaged over about 0.1 eV, so beside a steep edge they take in its tail.", "The rest of the states lies in shells that aren't named, such as most elements' outer s, or in no orbital, as between the atoms. Most metals' empty p shells aren't projected on, so their neighbours' counts and shares take in part of that weight.", "The d shell of La is wide enough to take in part of the neighbours' states, so its weight in the filled states and at the Fermi level can be too high.", "The f shell of La is empty in the free atom, so its count is mixed in from other states, and its weight in the filled states and at the Fermi level depends much on the projection.", "These states are calculated without spin–orbit coupling, which would split In 5p."], "caution": "The crystal's structure or ground state is in some doubt; see the notes after the results.", "structure": {"cell": {"a": 3.849, "b": 5.247, "c": 5.67}, "sites": [["La", "1a", 0, 0, 0], ["La", "1b", 0, 0.5, 0.397], ["Ag", "1c", 0.5, 0, 0.5318], ["In", "1d", 0.5, 0.5, 0.8761]], "relaxed_in": "r²SCAN", "starting_structure": "a calculated one from the Alexandria database"}, "values": {"filled_shells": {"La 5d": {"electrons_per_atom": 2.2, "centre_eV": -1.71, "lower_mark_eV": -5.0, "upper_mark_eV": -0.2}, "La 4f": {"electrons_per_atom": 0.2, "centre_eV": -1.08, "lower_mark_eV": -4.2, "upper_mark_eV": -0.1}, "Ag 4d": {"electrons_per_atom": 9.7, "centre_eV": -4.84, "lower_mark_eV": -5.1, "upper_mark_eV": -4.5}, "In 5s": {"electrons_per_atom": 1.2, "centre_eV": -5.49, "lower_mark_eV": -6.3, "upper_mark_eV": -3.3}, "In 5p": {"electrons_per_atom": 2.2, "centre_eV": -1.52, "lower_mark_eV": -3.6, "upper_mark_eV": -0.4}}, "states_at_the_fermi_level_per_eV_per_atom": 1.0, "mean_states_per_eV_per_atom_in_ranges_from_the_fermi_level": {"−1.5 to 0 eV": 0.77, "−0.3 to 0 eV": 0.74, "0 to 0.3 eV": 1.02, "0 to 1.5 eV": 1.19}, "shares_at_the_fermi_level_percent": {"La 5d": 65, "In 5p": 16, "La 4f": 7, "Ag 4d": 3, "In 5s": 1, "the rest": 9}, "states_at_the_fermi_level_per_eV_per_atom_of_its_element": {"La 5d": 1.3, "La 4f": 0.14, "Ag 4d": 0.1, "In 5s": 0.045, "In 5p": 0.63}}, "ground_state": {"method": "r²SCAN", "program": "our DFT code", "energy_above_hull_meV_per_atom": 33, "magnetic_order": "none"}, "notes_on_the_results": {"notes": ["Within 1.5 eV of the Fermi level the density of states, per eV and atom and averaged over about 0.1 eV, is highest (2.31) at the upper end of that range. Within 1.5 eV of the Fermi level it is lowest (0.55) at +0.65 eV.", "The remaining notes are on the crystal's structure and ground state.", "Another structure of this formula, one from the Materials Project in space group Fm-3m, lies 15 meV per atom below the crystal."]}, "run_times": {"this_property": ["Our DFT code, r²SCAN single point with density of states (4 atoms, 378 k-points, 2,652-point k-mesh for the density of states): 91 s on 4 vCPUs (Intel Xeon)."]}}